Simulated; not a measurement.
{"formula": "K2TeF6", "space_group": "P31c", "property": "refractive index and optical absorption", "method": {"name": "r²SCAN by independent particles, moved to HSE06's gap, without excitons, local fields, phonons or spin–orbit coupling", "program": "dft", "known_error": "In our tests on 54 crystals with direct gaps over 1.2 eV, it missed the refractive index measured below the gap by 3% on average, while Abbe numbers were about a quarter too high, and absorption near the edge was often only half the measured."}, "notes": ["If p, d or f levels of Te form a band edge, spin–orbit coupling mixes them, which can brighten a weak or forbidden transition, though not one that parity forbids, and can shrink the spread between polarisations.", "The onsets rest on HSE06's gap, which is too narrow in such halides, and leave out excitons, which lower a real edge and so take back part of that error. In our tests on five, that gap lay from 1.5 eV under the measured edge of absorption to 0.3 above it.", "The remaining notes are on the crystal's structure and ground state.", "The gap of a halide in r²SCAN is typically 25 to 35% too narrow, by our tests.", "With spin–orbit coupling a gap in r²SCAN is usually too narrow, so it needn't be nearer the real one than the gap without."], "caution": "Some of these results are doubtful; see the notes after them.", "structure": {"cell": {"a": 6.515, "c": 8.01}, "sites": [["K", "2a", 0, 0, 0], ["K", "2b", "1/3", "2/3", 0.2285], ["Te", "2b", "1/3", "2/3", 0.6941], ["F", "6c", 0.0599, 0.3119, 0.7545], ["F", "6c", 0.0845, 0.6111, 0.5318]], "relaxed_in": "r²SCAN", "starting_structure": "a guess, made by putting other elements into another crystal's structure, and relaxing or resizing it with learned potentials"}, "values": {"refractive_index_at_long_wavelengths": 1.55, "electronic_permittivity": 2.4, "refractive_index_at_589_nm": 1.57, "refractive_index_at_589_nm_by_polarisation": {"across c": 1.59, "along c": 1.51}, "birefringence_at_long_wavelengths": 0.072, "birefringence_at_589_nm": 0.078, "abbe_number": 44, "onset_of_direct_absorption_at_1_per_μm_eV": 6.04, "onset_above_band_gap_eV": 0.02, "onset_of_direct_absorption_at_10_per_μm_eV": 6.25, "direct_absorption_at_589_nm_per_μm": 0, "efficiency_of_an_ideal_solar_cell_0.5_μm_thick_by_direct_absorption_percent": 0.0}, "ground_state": {"method": "r²SCAN", "program": "dft", "energy_above_hull_meV_per_atom": 0, "magnetic_order": "none"}, "notes_on_the_results": {"notes": ["Every transition is moved up by 0.95 eV, which makes the least direct gap 6.03 eV, as in HSE06. The band gap in HSE06 is 6.01 eV, and without phonons nothing is absorbed between the two.", "The transition across r²SCAN's least direct gap, at Γ, is weak: its Kane energy 2|p|²/m is 0.95 eV, as a mean over polarisations (0.00 across c and 2.9 along c). The first transition at that point whose mean Kane energy is 1 eV or more lies 0.84 eV higher.", "Some polarisation reaches 1 per μm at 6.03 eV, and at 6.22 eV all of them do, a spread of 0.19 eV. By axis, it is first reached at 6.22 eV across c and 6.03 eV along c.", "Up to 13 eV, the mean ε₂, smoothed by 0.1 eV, has peaks of 1.9 at 6.4 eV, 3.0 at 7.0 eV, 2.4 at 10.1 eV and 1.3 at 11.6 eV.", "Spin–orbit coupling, which is left out, narrows the least direct gap by 0.11 eV, and may move the onsets by as much."]}, "run_times": {"this_property": ["HSE06 single point with band energies (18 atoms, 3×3×3 k-mesh, bands at 4 k-points): 38 s on 16 vCPUs (AMD EPYC).", "r²SCAN single point with independent-particle optics (18 atoms, 81 k-points, 137 bands, k·p interpolation between the k-points): 63 s on 4 vCPUs (AMD EPYC).", "r²SCAN single point with independent-particle optics (18 atoms, 81 k-points, 1 k-point for the optics, 37 empty bands): 32 s on 4 vCPUs (AMD EPYC).", "Together these used 16 vCPU-minutes."]}}